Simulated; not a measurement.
{"formula": "Pd13Cu3", "space_group": "Amm2", "property": "plasma frequency and Fermi velocity", "method": {"name": "r²SCAN", "program": "The DFT code and BoltzTraP2 26.3.1", "known_error": "In our tests on 28 metals, its plasma frequencies missed the measured ones by 13% in the median and were mostly too high, most of all in the magnets Fe and FeSn, at 1.7 and 2.6 times the measured."}, "notes": ["The sums over the Fermi surface are at 300 K, without spin–orbit coupling. The plasma frequency is Drude's, unscreened. All electrons are taken to have one mean free path λ, which isn't calculated. Correlations that make electrons heavier are left out.", "These are the figures of the magnetic order that is given, and can change much with that order."], "caution": "Some of these results are doubtful; see the notes after them.", "values": {"plasma_frequency_eV": 4.53, "rms_fermi_velocity_1e5_m_per_s": 2.98, "resistivity_times_mean_free_path_1e-16_ohm_m2": 9.31, "lowest_plasma_frequency_eV": 4.22, "highest_plasma_frequency_eV": 4.75, "resistivity_times_mean_free_path_along_best_axis_1e-16_ohm_m2": 8.63, "resistivity_times_mean_free_path_along_worst_axis_1e-16_ohm_m2": 10.1, "spin_polarisation_of_current_percent": 19}, "structure": {"cell": {"a": 7.697, "b": 7.722, "c": 7.737}, "sites": [["Pd", "2a", 0, 0, 0.0004], ["Pd", "2a", 0, 0, 0.4924], ["Pd", "2b", 0.5, 0, 0.0001], ["Pd", "4c", 0.2555, 0, 0.7442], ["Pd", "4d", 0, 0.2475, 0.2459], ["Pd", "4e", 0.5, 0.2412, 0.2492], ["Pd", "8f", 0.2536, 0.2473, 0.4963], ["Cu", "2b", 0.5, 0, 0.496], ["Cu", "4c", 0.2508, 0, 0.2477]], "relaxed_in": "r²SCAN", "starting_structure": "a calculated one from the Alexandria database"}, "ground_state": {"method": "r²SCAN", "program": "dft", "energy_above_hull_meV_per_atom": 12, "magnetic_order": "ferromagnetic", "kind_of_order_is_decided_in_this_method": false}, "notes_on_the_results": {"notes": ["The plasma frequency is 4.75 eV along c, 4.61 along b and 4.22 along a, with a root mean square of 4.53.", "The resistivity times λ is 8.63 × 10⁻¹⁶ Ω m² along c, 9.36 along b and 10.1 along a, with a harmonic mean of 9.31.", "The mean plasma frequency is 3.49 eV for the majority spin and 2.89 eV for the minority spin, which add in squares. In these sums the two spins have 0.37 and 0.91 states per eV and atom, with root-mean-square velocities of 4.27 and 2.25 × 10⁵ m/s. With one relaxation time, the current's spin polarisation is 19%, in favour of the majority spin.", "A check of the slopes at some points suggests that the interpolation makes the plasma frequency about 5% too low.", "The remaining notes are on the crystal's structure and ground state.", "The magnetic order is undecided, since the lowest states are too close to rank with confidence. DFT often gives a metal weak moments that the real one lacks, so this one's may not be real."]}, "run_times": {"this_property": ["r²SCAN single point with band energies, 123 runs (16 atoms, 392 k-points, spin-polarised): from 40 s (bands at 64 k-points) to 5.0 min (bands at 246 k-points) on 16 vCPUs, summing to 5.2 h.", "BoltzTraP2, band interpolation and Boltzmann transport, 5 runs (16 atoms): from 24 s (41 bands, 64 irreducible k-points) to 1.8 min (44 bands, 2,618 irreducible k-points) on 4 vCPUs (AMD EPYC), summing to 3.9 min.", "BoltzTraP2, band interpolation and Boltzmann transport, 2 runs (16 atoms, 44 bands): 3.2 min (7,212 irreducible k-points) and 17 min (15,004 irreducible k-points) on 32 vCPUs (AMD EPYC).", "Together these used 95 vCPU-hours."]}}